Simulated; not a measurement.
{"formula": "Y3Ru2Hg", "space_group": "P4/mmm", "property": "Mössbauer parameters", "of": {"nucleus": "99Ru"}, "method": {"name": "r²SCAN", "program": "dft", "known_error": "In our tests its isomer shifts missed 11 measured ones by 0.06 mm/s on average, of a range of 1.9."}, "notes": ["The parameters are for atoms at rest. Velocities are for the γ ray of 89.4 keV. The coupling is eQVzz, for the excited level's tabulated quadrupole moment Q of +231 mb (Stone, IAEA, INDC(NDS)-0833, 2021).", "The isomer shift is against Ru metal, from the density at the nucleus by a straight line that is fitted to the measured shifts of 11 sites. Four of those are complex ions, which we calculated in salts of our own choice. We haven't compared this nucleus's calculated couplings with measured ones.", "Spin–orbit coupling is left out, which can move the gradients at and beside Hg. In our tests it moved some heavy elements' by next to nothing, and Bi's in Bi₂Se₃ by over half."], "values": {"sites": {"Ru": {"isomer_shift_mm_per_s": -0.14, "quadrupole_coupling_mm_per_s": 0.18, "Vzz_1e21_V_per_m2": 2.3, "asymmetry": 0, "Vzz_axis": "along c"}}}, "structure": {"cell": {"a": 3.441, "c": 10.915}, "sites": [["Y", "1a", 0, 0, 0], ["Y", "2g", 0, 0, 0.3049], ["Ru", "2h", 0.5, 0.5, 0.1591], ["Hg", "1d", 0.5, 0.5, 0.5]], "relaxed_in": "r²SCAN", "starting_structure": "a calculated one from the Open Quantum Materials Database"}, "ground_state": {"method": "r²SCAN", "program": "dft", "energy_above_hull_meV_per_atom": 0, "magnetic_order": "none"}, "notes_on_the_results": {"notes": ["By Löwdin's projections, Ru's d orbitals hold 7.56 electrons, and dxy + dx²−y² − (dxz + dyz)/2 − dz² is −0.07, with z along the axis of Vzz. These counts move charge from anions to cations, so they compare only between sites with like neighbours, and to about 0.03 electron. A positive imbalance makes Vzz more positive, but uneven p orbitals, which aren't counted, often outweigh it."]}, "run_times": {"this_property": ["r²SCAN single point with electric field gradients (6 atoms, 3,240 k-points): 14 s on 16 vCPUs (Intel Xeon).", "r²SCAN single point with electric field gradients (6 atoms, 1,352 k-points): 26 s on 4 vCPUs (Intel Xeon).", "r²SCAN single point (6 atoms, 726 k-points): 34 s on 4 vCPUs (Intel Xeon).", "Together these used 7.7 vCPU-minutes."]}}